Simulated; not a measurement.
{"formula": "Y4Au2O", "space_group": "P2_1/m", "property": "electric field gradients and quadrupole couplings", "method": {"name": "r²SCAN", "program": "dft", "known_error": "These runs use the DFT code's usual PAW data, as the ground state did."}, "notes": ["The gradients are for atoms at rest. Vzz is the tensor's principal value of largest size. A coupling is the size of eQVzz/h, for the isotope's tabulated quadrupole moment Q (Stone, IAEA, INDC(NDS)-0833, 2021). A site's number counts its element's sites in the structure's order.", "Spin–orbit coupling is left out, which can move the gradients at and beside Au. In our tests it moved some heavy elements' by next to nothing, and Bi's in Bi₂Se₃ by over half.", "The gradients are those of the magnetic state, whose order, uneven filling of the orbitals or slight distortion can give a site a gradient or an asymmetry that the structure's symmetry forbids. Where it makes a site's atoms differ, the largest is given. An NQR line leaves out the hyperfine field of that order, which would split it."], "caution": "Some of these results are doubtful; see the notes after them.", "values": {"sites": {"Y1": {"Vzz_1e21_V_per_m2": -11.4, "asymmetry": 0.18}, "Y2": {"Vzz_1e21_V_per_m2": -11.9, "asymmetry": 0.22}, "Y3": {"Vzz_1e21_V_per_m2": -4.51, "asymmetry": 0.54}, "Au1": {"Vzz_1e21_V_per_m2": 26.0, "asymmetry": 0.73, "Vzz_axis": "along c", "isotope": "197Au", "quadrupole_coupling_size_MHz": 344, "highest_NQR_line_MHz": 186}, "Au2": {"Vzz_1e21_V_per_m2": -22.9, "asymmetry": 0.71, "Vzz_axis": "along b", "isotope": "197Au", "quadrupole_coupling_size_MHz": 303, "highest_NQR_line_MHz": 164}, "O": {"Vzz_1e21_V_per_m2": 0.58, "asymmetry": 0.37, "isotope": "17O", "quadrupole_coupling_size_MHz": 0.358, "highest_NQR_line_MHz": 0.105}}}, "structure": {"cell": {"a": 6.724, "b": 6.921, "c": 7.669, "beta": 106.1}, "sites": [["Y", "2e", 0.0672, 0.25, 0.3798], ["Y", "2e", 0.0923, 0.25, 0.9102], ["Y", "4f", 0.4938, 0.0084, 0.2491], ["Au", "2e", 0.7236, 0.25, 0.0467], ["Au", "2e", 0.7424, 0.25, 0.5686], ["O", "2e", 0.2671, 0.25, 0.1972]], "relaxed_in": "r²SCAN", "starting_structure": "a calculated one from the Alexandria database"}, "ground_state": {"method": "r²SCAN", "program": "dft", "energy_above_hull_meV_per_atom": 60, "magnetic_order": "ferromagnetic", "kind_of_order_is_decided_in_this_method": false}, "notes_on_the_results": {"notes": ["The gradient at Au1 and Au2 is less sure than the known error says. Those of linear gold(I) were 11 to 38% too small, and those of square-planar gold(III) up to 1.9 mm/s off, most of all where the measured one is near zero.", "At Y1, Y2, Y3 and O, a coarser mesh of k-points may change the gradient by up to a quarter, or by 0.04 × 10²¹ V/m² where it is small.", "The remaining notes are on the crystal's structure and ground state.", "The magnetic order is undecided, since the lowest states are too close to rank with confidence. DFT often gives a metal weak moments that the real one lacks, so this one's may not be real."]}, "run_times": {"this_property": ["r²SCAN single point with electric field gradients (14 atoms, 540 k-points, spin-polarised): 3.6 min on 16 vCPUs (Intel Xeon).", "r²SCAN single point with electric field gradients on a coarser k-mesh as a check (14 atoms, 280 k-points, spin-polarised): 4.0 min on 16 vCPUs (Intel Xeon).", "Together these used 2.0 vCPU-hours."]}}